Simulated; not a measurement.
{"formula": "Pd5Te6", "space_group": "C2/m", "property": "relaxed structure and formation energy", "method": {"name": "r²SCAN", "program": "dft", "known_error": "On compounds other than oxides and halides in our tests, it missed measured formation enthalpies by 0.06 eV per atom and volumes by 1.6% on average. Its competing phases and elements may have used one too. Put on one zero, their energies agreed within 0.13 meV per atom in nine of ten, but about one magnetic run in fifty ended in another state."}, "notes": ["DFT took every step of the relaxation. No distortion of lower symmetry was looked for, except any that an order of spins or orbitals brings, so the crystal may be unstable against one.", "The values with spin–orbit coupling rest on a further run, with no atom moved. All the others leave it out.", "The hull is built from a list of measured and predicted phases of these elements, in the same method. Most of those were relaxed by a learned potential and then loosely by DFT, which in a few left the potential's cell as it was.", "In our tests the cohesive energies of 22 transition metals missed by 0.4 eV per atom on average, and a compound carries its elements' errors in proportion.", "The states at the Fermi level are averaged over about 0.1 eV.", "A label such as Pd1 counts that element's sites, in the structure's order.", "The formation energy is relative to fcc Pd (ferromagnetic in r²SCAN, unlike the real metal; the moments lower that metal by about 10 meV per Pd atom) and trigonal Te."], "caution": "Some of these results are doubtful; see the notes after them.", "structure": {"cell": {"a": 6.921, "b": 11.769, "c": 6.808, "beta": 109.24}, "sites": [["Pd", "2a", 0, 0, 0], ["Pd", "4g", 0, 0.338, 0], ["Pd", "4h", 0, 0.1716, 0.5], ["Te", "4i", 0.2378, 0, 0.7619], ["Te", "8j", 0.2319, 0.1764, 0.2401]], "relaxed_in": "r²SCAN", "before_relaxation": {"source": "a calculated one from the Alexandria database", "space_group": "C2/m", "cell": {"a": 7.156, "b": 11.214, "c": 6.983, "beta": 106.37}, "sites": [["Pd", "2a", 0, 0, 0], ["Pd", "4g", 0, 0.3639, 0], ["Pd", "4h", 0, 0.1833, 0.5], ["Te", "4i", 0.2151, 0, 0.7444], ["Te", "8j", 0.2122, 0.1885, 0.229]]}}, "values": {"formation_energy_eV_per_atom": -0.287, "energy_above_hull_meV_per_atom": 76, "cohesive_energy_eV_per_atom": 3.39, "band_gap_eV": 0.0, "states_at_fermi_level_per_eV_per_atom": 0.62, "unenhanced_sommerfeld_coefficient_mJ_per_K2_per_mol_of_atoms": 1.46, "density_g_per_cm3": 8.23, "volume_Å3_per_atom": 23.8, "magnetic_order": "none", "formation_energy_with_spin_orbit_eV_per_atom": -0.282, "band_gap_with_spin_orbit_eV": 0.0, "states_at_fermi_level_with_spin_orbit_per_eV_per_atom": 0.61, "dimensions_of_bonding": 3, "is_polar": false, "nearest_neighbours_Å": {"Pd–Te": 2.66}, "neighbours": {"Pd1": "6 Te (2 at 2.66 and 4 at 2.80 Å) [PdTe₆ octahedron, angles 84 to 96°]", "Pd2": "6 Te (2 at 2.67, 2 at 2.76 and 2 at 2.85 Å) [PdTe₆ octahedron, angles 86 to 97°]", "Pd3": "6 Te (2 at 2.75, 2 at 2.76 and 2 at 2.83 Å) [PdTe₆ octahedron, angles 86 to 99°]", "Te1": "5 Pd (1 at 2.66, 2 at 2.76 and 2 at 2.83 Å)", "Te2": "5 Pd at 2.67 to 2.85 Å"}, "shortest_distances_of_other_pairs_Å": {"Pd–Pd": 3.81}, "lowest_mixture_of_other_formulas": [{"formula": "PdTe2", "space_group": "P-3m1", "share_of_atoms": 0.545, "formation_energy_eV_per_atom": -0.334, "structure_is_from": "the Materials Project"}, {"formula": "Pd3Te2", "space_group": "R32", "share_of_atoms": 0.455, "formation_energy_eV_per_atom": -0.398, "structure_is_from": "OQMD"}], "energy_above_that_mixture_meV_per_atom": 76}, "notes_on_the_results": {"notes": ["Through their 6 Te, Pd1 and Pd2 each share edges with 10 Pd, and corners with 4 Pd (Pd–Te–Pd 172 to 174°). Through its 6 Te, Pd3 shares edges with 9 Pd, and corners with 6 Pd (Pd–Te–Pd 172 to 174°).", "Started from a learned potential's guess instead, DFT relaxes the crystal into another form, which isn't clearly lower.", "Another structure of this formula, one from Alexandria in space group C2/m too, lies 3 meV per atom below the crystal, which counts as a tie, and its volume is about 7% larger.", "No lower state came from starting with parallel or opposed spins."]}, "run_times": {"relaxation_and_ground_state": ["The learned potential PET-MAD, first guess at the structure, which DFT may not use (11 atoms): 13 s on 4 vCPUs (AMD EPYC).", "r²SCAN single point, 12 runs: from 9 s (11 atoms, 5×5×5 k-mesh, light settings) to 2.1 min (11 atoms, 144 k-points, spin-polarised, light settings) on 4 vCPUs, summing to 6.0 min.", "r²SCAN single point, 5 runs (11 atoms): from 8 s (5×5×5 k-mesh, spin-polarised, light settings) to 22 s (144 k-points, spin-polarised, light settings) on 16 vCPUs, summing to 66 s.", "r²SCAN relaxation (11 atoms, 144 k-points, 6 steps): 18 s on 16 vCPUs (Intel Xeon).", "r²SCAN relaxation (11 atoms, 63 k-points, 8 steps): 4 s on one H100 GPU.", "r²SCAN relaxation, 2 runs (11 atoms): 21 s (4×4×4 k-mesh, 4 steps) and 70 s (160 k-points, 6 steps) on 4 vCPUs (Intel Xeon).", "r²SCAN single point with band energies (11 atoms, 192 k-points, bands at 282 k-points): 3 s on one H100 GPU.", "r²SCAN single point with density of states (11 atoms, 80 k-points, 640-point k-mesh for the density of states): 69 s on 4 vCPUs (Intel Xeon Platinum 8259CL).", "r²SCAN+SOC single point with density of states (11 atoms, 80 k-points, 640-point k-mesh for the density of states): 55 s on 16 vCPUs (Intel Xeon).", "Together these used 73 vCPU-minutes and 7 s of an H100."]}}